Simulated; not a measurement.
{"material": "Fd-3m ZnGa₂O₄(110) on Im-3m Nb(110)", "what": "A dielectric film's permittivity, and the inverse capacitance of its ideal interface, calculated in r²SCAN+rVV10", "check_against_measurements": "The interface capacitance from this method failed its check against measurements, so it is only an ideal, abrupt interface's and shouldn't be taken for a real device's. On six measured capacitors it did worse than guessing, being about 60 m²/F too low for two of amorphous Al₂O₃, for which sapphire stood in, and from 7 too low to 9 too high for the others. The permittivities were far better than guessing, but also missed the bars that were set beforehand: the static one through a few crystals with soft modes, and the electronic one narrowly.", "cell": {"method": "Both lattices are from r²SCAN+rVV10 in VASP, and the electrode is strained to fit the film. This is the pair's smallest fit, whose faces needn't be those that would grow. The learned potential PET-MAD, with D3's dispersion, relaxed 32 placings and chose the endings and how the two lie. r²SCAN+rVV10 in our DFT code then relaxed the stack to 0.01 eV/Å, within any symmetry that it nearly had, and with the electrode's last 3 Å held where that potential left it. The DFT runs have no spin. It wasn't searched for unstable modes, and nothing tests whether the two would react.", "film": {"bulk_lattice_lengths_A": [8.322, 8.322, 8.322], "atoms": 112, "thickness_between_outer_atoms_A": 23.8, "plane_at_the_interface_before_relaxing": "2 O and 1 Ga"}, "electrode": {"bulk_lattice_lengths_A": [3.294, 3.294, 3.294], "atoms": 30, "thickness_between_outer_atoms_A": 9.2, "plane_at_the_interface_before_relaxing": "6 Nb", "strain_in_the_plane": "+3.1% and +3.1%"}, "shortest_distance_across": "2.09 Å, from the electrode's Nb to the film's O"}, "definitions": "The permittivity is along the film's normal. For a film of thickness t, 1/C per area is t/(ε ε₀) plus this one interface's inverse capacitance, and a capacitor's other interface adds its own. t counts from where the film would begin if all its atoms had the density of its middle, and each Å by which that plane is moved into the film adds 11.29/ε m²/F. A negative value only means that the film acts thinner than t. The added oxide thickness is the same quantity in Å of SiO₂. The electrode's imperfect screening is included. A small part of that, the Fermi level's rise within its bands, was worked out from its levels outside the program. Here t counts from 0.89 Å above the electrode's highest atom. Our DFT code's own output counts t from the input's dielectric_boundary, midway between the two sides, and lacks that small part, so it prints another value.", "with_relaxed_ions": {"method": "r²SCAN+rVV10, with holes drawn in by a charged sheet over the film. The ions relax in its field, at 0 K, with the film free along its normal and in shear but clamped in its plane. Constant forces cancel those that the first relaxation left.", "program": "our DFT code", "no_value": "The gate changed the filling of the film's own levels by more than our limit, which is 2% of the added carriers. That says nothing of a real stack's leakage, since this functional's gaps are too narrow and the levels may belong to the film's cut faces."}, "with_frozen_ions": {"method": "r²SCAN+rVV10, on 5×3 k-points with 0.15 eV of Gaussian smearing. A charged sheet over the film draws in 3×10¹² holes per cm², and the values come from a straight line through the potential's change in the film. The ions are frozen. Electrons were tried first, with frozen ions, and gave no value.", "program": "Our DFT code (PAW, 500 eV)", "known_error": "The permittivity was 5% too high on average, against 36 measured crystals. This inverse capacitance wasn't compared with measurements. A k-mesh twice as fine moved it by up to 0.3 m²/F on ten electrodes. VASP repeated it within 0.5 on five of the six stacks that had a value in both codes.", "warnings": ["Some of these results are doubtful; see the notes after them."], "why_null": "The film is too thin or uneven for one permittivity, which varies by 46% in its middle. The inverse capacitance's own estimated error is 2.7 m²/F.", "errors_from_the_lines_bend_and_any_leak_alone": {"permittivity": 10.0, "inverse_capacitance_m2_per_F": 3.0}, "electronic_permittivity": null, "inverse_interface_capacitance_m2_per_F": null, "added_oxide_thickness_A": null, "notes_on_the_results": {"warnings": ["The gate stack's results may be inaccurate because the permittivity varies by 46.1% near the middle of the film. Use a thicker film of one material."]}}, "bulk_crystal": {"method": "The dielectric response of the film's bulk crystal in r²SCAN+rVV10, along the film's normal, at 0 K and in a fixed cell", "program": "our DFT code", "known_error": "Against measurements, the electronic value was 5% too high on average (41 crystals). The static one was a median of 5% off (43), but up to 60% too high where a mode is soft, and over three times too high in rutile.", "pressure_at_this_lattice_GPa": -1.0, "static_permittivity": 10.5, "electronic_permittivity": 3.87}, "structure": {"about": "As relaxed above. The first 112 atoms are the film's.", "cell_in_the_plane_A": [[5.885, 0.0], [0.0, 8.322]], "symbols": "O Ga O Zn Zn Ga Ga O O O O O O Ga Ga O O Zn Zn Ga Ga O O O O O O Ga Ga O O Zn Zn Ga Ga O O O O O O Ga Ga O O Zn Zn Ga Ga O O O O O O Ga Ga O O Zn Zn Ga Ga O O O O O O Ga Ga O O Zn Zn Ga Ga O O O O O O Ga Ga O O Zn Zn Ga Ga O O O O O O Ga Ga O O Zn Zn Ga Ga O O O O O Ga O Nb Nb Nb Nb Nb Nb Nb Nb Nb Nb Nb Nb Nb Nb Nb Nb Nb Nb Nb Nb Nb Nb Nb Nb Nb Nb Nb Nb Nb Nb", "positions_A": "0.23 0.68 39.82; 0.23 7.32 39.39; 0.23 5.43 39.44; 0.23 1.98 38.42; 3.17 8.07 37.81; 4.77 5.05 38.04; 1.56 5.05 38.04; 1.61 7.07 38.06; 1.74 3.22 38.11; 4.73 7.07 38.06; 4.60 3.22 38.11; 0.23 5.30 36.67; 3.17 5.09 36.93; 3.17 3.03 36.87; 6.11 7.25 36.57; 6.11 0.88 36.55; 3.17 1.11 36.54; 3.17 6.17 35.22; 6.11 4.06 35.14; 1.68 1.05 35.20; 4.66 1.05 35.20; 4.49 3.00 35.23; 4.75 7.36 35.17; 1.85 3.00 35.23; 1.59 7.36 35.17; 3.17 1.11 33.88; 0.23 0.92 33.86; 0.23 7.26 33.70; 3.17 3.10 33.78; 3.17 5.08 33.61; 0.23 5.27 33.59; 0.23 2.07 32.25; 3.17 -0.02 32.28; 4.64 5.17 32.27; 1.70 5.17 32.27; 1.56 7.16 32.25; 1.83 3.19 32.28; 4.77 7.16 32.25; 4.50 3.19 32.28; 0.23 5.27 30.93; 3.17 5.08 30.94; 3.17 3.09 30.82; 0.23 7.25 30.79; 0.23 0.92 30.66; 3.17 1.11 30.67; 3.17 6.22 29.34; 0.23 4.13 29.33; 1.70 1.01 29.33; 4.64 1.01 29.33; 4.50 3.00 29.34; 4.78 7.35 29.32; 1.83 3.00 29.34; 1.56 7.35 29.32; 3.17 1.11 28.00; 0.23 0.92 28.00; 0.23 7.26 27.85; 3.17 3.10 27.88; 3.17 5.08 27.73; 0.23 5.27 27.73; 0.23 2.05 26.39; 3.17 -0.03 26.40; 4.64 5.18 26.40; 1.70 5.18 26.40; 1.56 7.16 26.38; 1.83 3.19 26.41; 4.78 7.16 26.38; 4.51 3.19 26.41; 0.23 5.27 25.06; 3.17 5.08 25.07; 3.17 3.08 24.96; 0.23 7.25 24.91; 0.23 0.91 24.79; 3.17 1.10 24.80; 3.17 6.23 23.48; 0.23 4.14 23.46; 1.70 1.01 23.46; 4.64 1.01 23.46; 4.51 3.00 23.49; 4.78 7.35 23.43; 1.83 2.99 23.50; 1.56 7.35 23.44; 3.17 1.11 22.13; 0.23 0.92 22.11; 0.24 7.28 21.93; 3.17 3.13 22.07; 3.17 5.09 21.88; 0.23 5.29 21.85; 6.10 2.05 20.51; 3.19 8.27 20.55; 4.65 5.18 20.54; 1.67 5.18 20.52; 1.55 7.17 20.46; 1.83 3.18 20.62; 4.78 7.15 20.45; 4.52 3.19 20.61; 6.08 5.25 19.12; 3.15 5.08 19.27; 3.18 3.05 19.22; 6.08 7.17 18.87; 6.05 0.89 18.89; 3.31 1.07 18.88; 3.25 6.36 17.88; 5.97 4.26 17.26; 1.74 0.98 17.87; 4.80 1.17 17.35; 4.34 3.17 17.72; 4.82 7.35 17.36; 1.69 2.95 17.93; 1.65 7.40 17.58; 2.12 1.00 16.02; 2.80 3.46 16.51; 2.90 5.52 16.07; 0.45 1.84 6.00; 5.35 3.23 8.13; 0.45 1.84 10.37; 5.36 3.21 12.53; 0.43 1.84 14.86; 1.43 4.62 6.00; 0.45 6.00 8.13; 1.43 4.62 10.37; 0.45 6.06 12.64; 1.29 4.65 14.68; 2.41 7.39 6.00; 1.43 0.46 8.13; 2.40 7.39 10.44; 1.38 0.45 12.66; 2.18 7.39 15.24; 3.39 1.84 6.00; 2.41 3.23 8.13; 3.39 1.84 10.37; 2.40 3.25 12.51; 3.44 1.80 14.61; 4.38 4.62 6.00; 3.39 6.00 8.13; 4.38 4.62 10.35; 3.41 6.03 12.58; 4.36 4.71 14.69; 5.36 7.39 6.00; 4.37 0.46 8.13; 5.34 7.41 10.42; 4.38 0.40 12.62; 5.36 7.37 15.17"}, "notes_on_the_results": {"warnings": ["At the interface, 1 O of the film's atoms lost at least half of their bonds within it."]}, "run_times": ["structure search with the learned potential PET-MAD and D3 (142 atoms): 473 s on 16 vCPUs (AMD EPYC).", "r²SCAN+rVV10 relaxation of the stack in our DFT code (142 atoms): 805 s on 16 vCPUs (AMD EPYC).", "r²SCAN+rVV10 gating of the stack with frozen ions in our DFT code, 2 runs (142 atoms): 872 to 1,043 s each on 16 vCPUs (AMD EPYC).", "r²SCAN+rVV10 gating of the stack with relaxed ions in our DFT code (142 atoms): 2,677 s on 32 vCPUs (AMD EPYC).", "r²SCAN+rVV10 dielectric response of the bulk crystal in our DFT code (14 atoms): 44 s on 16 vCPUs (AMD EPYC)."]}